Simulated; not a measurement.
{"formula": "ZrNb3C4", "space_group": "R-3m", "property": "surface energy and work function", "of": {"face": "(0 1 -1 2)", "termination": "half a plane of ZrNb, with 2 C at 0.68 Å beneath it as cut"}, "method": {"name": "r²SCAN on a slab", "program": "dft", "known_error": "In our r²SCAN tests, work functions were 0.2 eV too low on average and up to 0.7 (37 faces of 16 crystals), and five elements' mean surface energies within 21% of measurement; compounds' are untested."}, "notes": ["The surface stress is rough: in our test on one face of a metal, it went from 0.8 to 1.9 N/m with the mesh and the thickness.", "The cut leaves half of one plane on each side, and a face that ends in a whole plane can have very different values.", "The slab is bare and stoichiometric. A learned potential (PET-OMat) chose its cut and starting positions, from which r²SCAN relaxed it. A reconstruction may have been missed, and no other thickness was tried."], "structure": {"cell": {"a": 3.205, "c": 31.448}, "sites": [["Zr", "3a", 0, 0, 0], ["Nb", "3b", 0, 0, 0.5], ["Nb", "6c", 0, 0, 0.2482], ["C", "6c", 0, 0, 0.1259], ["C", "6c", 0, 0, 0.3778]], "relaxed_in": "r²SCAN", "starting_structure": "a calculated one from the Materials Project", "slab": {"atoms": 64, "thickness_A": 10.9, "surface_cell": {"a": 6.41, "b": 10.64, "gamma": 90.0}}}, "values": {"surface_energy_J_per_m2": 2.77, "work_function_eV": 2.49, "tensile_surface_stress_averaged_over_directions_N_per_m": 0.5, "outer_atoms_move_out_from_slab_middle_A": {"Zr": -0.03, "Nb": -0.26}}, "ground_state": {"method": "r²SCAN", "program": "dft", "energy_above_hull_meV_per_atom": 9, "magnetic_order": "none"}, "notes_on_the_results": {"notes": ["The cut breaks 29.3 Nb–Nb (3.16 to 3.20 Å), 20.5 Nb–C (2.25 Å), 8.8 Zr–C (2.32 Å), 8.8 Zr–Nb (3.25 Å) and 8.8 Zr–Zr (3.20 Å) bonds per nm², for the two new faces together.", "Another cut of this face gives 2.74 J/m²."]}, "run_times": {"this_property": ["The learned potential PET-OMat, first guess at the structure, which DFT may not use (8 atoms): 12 s on 4 vCPUs (Intel Xeon).", "The learned potential PET-OMat, screening and relaxations of candidate slabs, 3 runs (at most 112 atoms): from 25 s (1 face) to 2.5 min (14 faces) on 16 vCPUs (AMD EPYC), summing to 3.7 min.", "r²SCAN relaxation in a fixed cell (40 atoms, 36 k-points, cell with vacuum, 7 steps): 33 s on 16 vCPUs (Intel Xeon).", "r²SCAN single point (40 atoms, 85 k-points, cell with vacuum): 3 s on one H100 GPU.", "r²SCAN single point (8 atoms, 2,465 k-points): 42 s on 16 vCPUs (Intel Xeon).", "r²SCAN relaxation in a fixed cell, 4 runs (cell with vacuum): from 35 s (32 atoms, 84 k-points, 5 steps) to 99 s (64 atoms, 24 k-points, 7 steps) on 16 vCPUs (AMD EPYC), summing to 3.6 min.", "r²SCAN single point, 7 runs: from 23 s (8 atoms, 2,448 k-points) to 94 s (64 atoms, 54 k-points, cell with vacuum) on 16 vCPUs (AMD EPYC), summing to 5.2 min.", "Together these used 3.7 vCPU-hours and 3 s of an H100.", "These runs were for 5 cuts of its faces together."]}}